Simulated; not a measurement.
{"formula": "ZrTi4Pd5", "space_group": "P4/mmm", "property": "plasma frequency and Fermi velocity", "method": {"name": "r²SCAN", "program": "The DFT code and BoltzTraP2 26.3.1", "known_error": "In our tests on 28 metals, its plasma frequencies missed the measured ones by 13% in the median and were mostly too high, most of all in the magnets Fe and FeSn, at 1.7 and 2.6 times the measured."}, "notes": ["BoltzTraP2 interpolated the bands from 8464 irreducible k-points. The sums over the Fermi surface are at 300 K, without spin–orbit coupling. The plasma frequency is Drude's, unscreened. All electrons are taken to have one mean free path λ, which isn't calculated. Correlations that make electrons heavier are left out.", "These are the figures of the magnetic order that is given, and can change much with that order.", "The remaining notes are on the crystal's structure and ground state.", "r²SCAN can give a metal moments that are too large, or that the real one lacks, and can choose the wrong order."], "caution": "The crystal's structure or ground state is in some doubt; see the notes after the results.", "structure": {"cell": {"a": 2.881, "c": 19.254}, "sites": [["Zr", "1a", 0, 0, 0], ["Ti", "2g", 0, 0, 0.2055], ["Ti", "2g", 0, 0, 0.4019], ["Pd", "1d", 0.5, 0.5, 0.5], ["Pd", "2h", 0.5, 0.5, 0.1101], ["Pd", "2h", 0.5, 0.5, 0.3037]], "relaxed_in": "r²SCAN", "starting_structure": "a calculated one from the Alexandria database"}, "values": {"plasma_frequency_eV": 4.3, "rms_fermi_velocity_1e5_m_per_s": 3.74, "resistivity_times_mean_free_path_1e-16_ohm_m2": 10.6, "lowest_plasma_frequency_eV": 3.92, "highest_plasma_frequency_eV": 4.47, "resistivity_times_mean_free_path_along_best_axis_1e-16_ohm_m2": 9.45, "resistivity_times_mean_free_path_along_worst_axis_1e-16_ohm_m2": 14.0}, "ground_state": {"method": "r²SCAN", "program": "dft", "energy_above_hull_meV_per_atom": 70, "magnetic_order": "antiferromagnetic", "kind_of_order_is_decided_in_this_method": false}, "notes_on_the_results": {"notes": ["The plasma frequency is 4.47 eV in the ab plane and 3.92 along c, with a root mean square of 4.30. On their own k-mesh, these sums have 0.81 states per eV and atom at the Fermi level.", "The resistivity times λ is 9.45 × 10⁻¹⁶ Ω m² in the ab plane and 14.0 along c, with a harmonic mean of 10.6.", "The remaining notes are on the crystal's structure and ground state.", "The magnetic order is undecided, since the lowest states are too close to rank with confidence."]}, "run_times": {"this_property": ["r²SCAN single point with band energies, 69 runs (20 atoms, 288 k-points, spin-polarised): from 47 s (bands at 45 k-points) to 3.5 min (bands at 160 k-points) on 16 vCPUs (Intel Xeon), summing to 2.0 h.", "BoltzTraP2, band interpolation and Boltzmann transport, 5 runs (20 atoms): from 8 s (46 bands, 45 irreducible k-points) to 28 s (48 bands, 1,250 irreducible k-points) on 4 vCPUs (Intel Xeon), summing to 79 s.", "BoltzTraP2, band interpolation and Boltzmann transport, 2 runs (20 atoms, 48 bands): 76 s (3,168 irreducible k-points) and 7.5 min (8,464 irreducible k-points) on 32 vCPUs.", "Together these used 36 vCPU-hours."]}}